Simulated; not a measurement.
{"film": "amorphous In–Ga–Zn oxide (In:Ga:Zn = 4:1:1)", "defect": "one added H", "method": "Plane-wave PAW DFT in VASP 6.6.1, with the potentials In_d, Ga_d_GW, Zn, O and H, at 450 eV, in a periodic amorphous cell of about 72 metal atoms, made self-consistent at the one k-point (¼, ¼, ¼). Each run begins with a rough one in PBEsol, which in a charged cell gives a BRMIX warning, as it starts from neutral atoms. Every run is a single point at a structure that r²SCAN relaxed in our DFT code, in a cell that a learned potential had quenched. A defect's structure is a minimum from a search about one site. It needn't be the lowest there, nor its charge the stable one. The cell has one defect for about 100 O, and a uniform background cancels any charge. Its O are matched to the perfect film's by the least movement, which also names any vacant site, and a distance from the defect is from the nearest of that site and its H. r²SCAN and LAK are meta-GGAs, and HSE06 is a screened hybrid. A shift is a core electron's binding energy, as XPS sees it, less its element's mean in the perfect cell. An initial-state shift has no hole, and is that of the depth of r²SCAN's 1s level, for the metals too. A shift with the hole comes from the cost in total energy of taking an electron from one atom's O 1s, In 3d, Ga 2p or Zn 2p shell and out of the cell, while the valence electrons relax, without spin, and the atoms and the other core electrons are held. That cost less the 1s level's depth is set against its mean over eight O, or two atoms of that metal, drawn at random from the perfect cell, and the difference is added to the initial-state shift. A defect's cell is aligned with the perfect one on the levels of the half of the atoms that lie furthest from the defect. The atoms described are any hydroxyl's O, the nearest metal to any H on metal and, where electrons are trapped, the nearby metal or pair of metals whose spheres gain most s electrons in r²SCAN. Beside an H, those must also match the metals that hold the electrons in our DFT code. If that leaves no O or no metal, the most changed one is added, which is that within 4 Å whose 1s level the defect moves most, up or down. In, Ga and Zn count as bonded to O within 2.65, 2.35 and 2.5 Å, and to H within 2.45, 2.2 and 2.25, and H to O within 1.3.", "film's_making": "The film is modelled by 7 cubic, periodic and stoichiometric cells of 174 atoms, with no surface and no hydrogen of their own. A learned potential cooled each from a melt, at 10 K/ps from 1,900 to 700 K, at no pressure. 1 more of this film's cells was dropped for beginning to crystallise. r²SCAN relaxed the cells to zero pressure, though a cube keeps a shear stress of about 1 GPa, and aged them: it put a vacancy (neutral, and +2) or a proton at each O, or a hydride beside each metal atom, relaxed, undid that and relaxed again, and kept any form that was over 0.04 eV lower with no O–O or metal–metal bond. A wider search can still find lower ones. A sputtered or ALD film isn't made so, and its structure may differ.", "known_errors": "An initial-state shift can have the wrong sign beside a defect: in our first 450 or so defects, r²SCAN's hole added 0.4 to 1.0 eV at a hydroxyl, and took 0.3 to 1.0 eV from a metal with trapped electrons, 0.2 ± 0.1 from a hydride's metal and 0.1 ± 0.2 from an O beside a vacancy. Beside a charged defect that was alone, with no free carriers, the shifts would be roughly 0.2 eV higher for each positive charge and lower for each negative one, which can be 100% of them, and that isn't added. The few drawn atoms leave the zero of the shifts with a hole unsure by about 0.04 eV, or 8% of a shift of 0.5 eV. In five defects' cells, a cutoff of 600 eV or four k-points moved r²SCAN's shifts by at most 0.01 eV, or 2% of their mean size. Between gases, such shifts were within about 5% of those of PySCF with all electrons, though each metal had only two or three gases. No larger cell was tried, and no second code has repeated a film.", "lab_check": "Against hydroxyls' measured O 1s shifts in eight crystalline hydroxides and oxyhydroxides, r²SCAN's were 14% (0.16 eV) off on average, mostly too small, which passes our bar of 25%. LAK's and HSE06's were 12% off. In amorphous InGaZnO₄, ZnGa₂O₄ and ZnAl₂O₄, seven separations of O 1s from a metal's line, less the same in that metal's own oxide, were 92% (0.23 eV) off in r²SCAN, which misses that bar, though the sources themselves scatter by 0.1 to 0.3 eV. The shifts of metal–metal bonds in GaSe and InSe had the right sign and were 33% too small, but are too few for a test. No shift at a vacancy or a hydride was checked.", "series": "XPS shifts: added H atoms in amorphous In–Ga–Zn oxide (In:Ga:Zn = 4:1:1)", "cell": {"name": "cell 6, site 173, from a later search", "atoms_with_no_defect": "In48 Ga12 Zn12 O102", "side_Å": 13.17, "film's_density_g/cm³": 6.37}, "charge": "+1", "hydrogen_is": "a hydroxyl", "atoms_within_4_Å_of_the_defect_or_described_below,_by_their_numbers_in_this_cell,_xyz_in_Å": "H 174: 0.00 0.00 0.00; O 130: 0.97 -0.14 0.12; O 114: -1.59 0.48 -0.52; O 79: -1.02 -2.30 -0.67; Ga 58: 2.08 1.48 0.91; Ga 51: -2.42 -1.20 -0.25; In 16: 2.14 -0.70 -1.65; In 37: -0.93 1.08 -2.41; O 98: 0.43 -0.58 -2.88; In 35: 1.93 -1.67 1.52; Zn 70: -1.01 -0.48 2.86; O 173: -2.61 -0.67 1.55; O 163: 0.80 2.80 1.22; O 120: 0.40 2.52 -1.87; O 127: 2.29 0.30 2.30; O 104: 0.23 -1.97 2.66; In 42: -2.89 1.53 0.70; O 154: 3.05 1.16 -0.78; O 131: 3.21 -1.92 -0.23; In 41: -0.62 -2.47 -2.84; O 152: -0.47 1.17 3.63; Zn 66: 0.42 3.82 -0.46", "atoms": [{"line": "O 1s of atom 130", "is": "a hydroxyl's O", "neighbours_(and_how_many_O_each_metal_has)": "Ga at 2.12 Å (5 O), In at 2.19 Å (6 O), In at 2.29 Å (6 O); H at 0.986 Å", "from_the_defect_Å": 0.99, "in_the_perfect_film": "Ga at 1.84 Å (5 O), In at 2.09 Å (5 O), In at 2.17 Å (6 O)", "moved_from_there_Å": 0.49, "initial-state_shift_in_r²SCAN_eV": 0.47, "of_which_the_change_from_the_perfect_film_eV": 0.74, "shift_with_the_hole_eV": {"r²SCAN": 1.09, "LAK": 1.22, "HSE06": 1.09}}, {"line": "Zn 2p of atom 66", "is": "the most changed metal within 4 Å", "neighbours": "O at 1.86, 1.91, 2.01 and 2.17 Å; nearest metal In at 3.10 Å", "from_the_defect_Å": 3.87, "in_the_perfect_film": "O at 1.84, 2.00, 2.04 and 2.05 Å; nearest metal Ga at 2.81 Å", "moved_from_there_Å": 0.15, "initial-state_shift_in_r²SCAN_eV": -0.43, "of_which_the_change_from_the_perfect_film_eV": -0.42, "shift_with_the_hole_eV": {"r²SCAN": -0.47, "LAK": -0.55, "HSE06": -0.47}}], "other_atoms_within_4_Å": {"columns": "the atom (and its neighbours), its distance from the defect in Å, its initial-state shift in r²SCAN, and the change in that from the perfect film, in eV", "rows": ["O 114 (In2Ga) 1.74 0.23 0.39", "O 79 (InGa2) 2.60 0.31 0.06", "Ga 58 (5 O) 2.71 -0.16 -0.28", "Ga 51 (4 O) 2.72 0.23 0.20", "In 16 (6 O) 2.79 0.23 0.28", "In 37 (5 O) 2.80 -0.24 -0.33", "O 98 (In4) 2.97 0.26 -0.07", "In 35 (6 O, was 5 O) 2.97 -0.04 0.37", "Zn 70 (4 O) 3.07 -0.16 0.04", "O 173 (In2GaZn) 3.11 0.34 0.04", "O 163 (InGaZn2) 3.16 -0.15 -0.07", "O 120 (In2Zn, was In2GaZn) 3.16 -0.48 -0.47", "O 127 (In2Ga, was In3) 3.26 -0.45 0.36", "O 104 (InZn2) 3.32 -0.40 0.25", "In 42 (5 O) 3.34 0.43 0.07", "O 154 (In2GaZn) 3.35 0.52 0.44", "O 131 (In4, was In3) 3.75 -0.15 0.38", "In 41 (6 O) 3.82 0.33 0.03", "O 152 (InZn2) 3.85 -0.66 0.08"]}, "initial-state_shifts_in_r²SCAN_of_the_cell's_101_O_other_than_a_hydroxyl's": {"mean_change_from_the_perfect_film_of_the_11_within_4_Å_eV": 0.13, "greatest_eV": {"here": 0.62, "at_the_same_sites_in_the_perfect_film": 0.69}, "number_over_+0.8_eV": {"here": 0, "at_the_same_sites_in_the_perfect_film": 0}}, "rough_addition_to_the_shifts_beside_the_defect_if_it_were_alone,_with_no_background_or_free_carriers,_as_a_point_charge_in_the_film's_calculated_static_permittivity_eV": 0.18, "mean_seconds_for_one_hole_on_16_vCPUs,_with_the_last_two_starting_from_r²SCAN's_orbitals": {"the start in PBEsol": 226, "r²SCAN": 409, "LAK": 602, "HSE06": 2684}, "run_times": ["r²SCAN ground state, with core levels and field gradients, in VASP, 2 runs (174 to 175 atoms): 809 to 996 s each on 16 vCPUs (AMD EPYC, Intel Xeon).", "single points with a core hole in r²SCAN, then LAK, then HSE06, in VASP, 2 runs (175 atoms): 3,487 to 4,359 s each on 16 vCPUs (Intel Xeon).", "LAK ground state, with core levels and field gradients, in VASP (175 atoms): 1,045 s on 16 vCPUs (AMD EPYC).", "HSE06 ground state, with core levels and field gradients, in VASP (175 atoms): 2,201 s on 16 vCPUs (AMD EPYC)."]}